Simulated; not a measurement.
{"formula": "Rb2Y2Te3S", "space_group": "P3m1", "property": "effective masses", "method": {"name": "r²SCAN+rVV10 without spin–orbit coupling or phonons, as the bare bands' conductivity masses, averaged over each edge's carriers at 300 K", "program": "The DFT code and BoltzTraP2 26.3.1", "known_error": "In our tests against HSE06 with spin–orbit coupling, r²SCAN's mean masses were 8% off for the electrons of 12 semiconductors and 13% off for the holes of nine, which were mostly too light."}, "notes": ["A carrier's mass is the harmonic mean over directions.", "The distance to the next band is the least at one k-point, among the states within 0.1 eV of the edge.", "Spin–orbit coupling on its heavy atoms can change the masses markedly.", "Spin–orbit coupling splits a degenerate valence top, and can make the holes' density-of-states mass lighter.", "Values are capped at 50 mₑ. A heavier mass is only rough, and the interpolation's noise can make it far too light.", "The remaining notes are on the crystal's structure and ground state.", "The gap in r²SCAN+rVV10 is typically 20 to 30% too narrow, by our tests.", "With spin–orbit coupling a gap in r²SCAN+rVV10 is usually too narrow, so it needn't be nearer the real one than the gap without."], "structure": {"cell": {"a": 4.357, "c": 16.576}, "sites": [["Rb", "1a", 0, 0, 0], ["Rb", "1b", "1/3", "2/3", 0.4791], ["Y", "1c", "2/3", "1/3", 0.2178], ["Y", "1c", "2/3", "1/3", 0.7397], ["Te", "1a", 0, 0, 0.3254], ["Te", "1a", 0, 0, 0.6337], ["Te", "1b", "1/3", "2/3", 0.8461], ["S", "1b", "1/3", "2/3", 0.1377]], "relaxed_in": "r²SCAN+rVV10", "starting_structure": "a calculated one from the Open Quantum Materials Database"}, "values": {"electron_mass_mₑ": 0.55, "electron_masses_by_direction_mₑ": {"in the ab plane": 0.47, "along c": 0.8}, "electron_density_of_states_mass_mₑ": 1.4, "effective_density_of_conduction_states_at_300_K_per_cm3": 4e+19, "conduction_bottom_at": "M", "distance_to_the_next_conduction_band_eV": 0.21, "hole_mass_mₑ": 0.6, "hole_masses_by_direction_mₑ": {"in the ab plane": 0.4, "along c": "over 50"}, "hole_density_of_states_mass_mₑ": 1.6, "effective_density_of_valence_states_at_300_K_per_cm3": 5e+19, "valence_top_at": "Γ", "distance_to_the_next_valence_band_eV": 0.0}, "ground_state": {"method": "r²SCAN+rVV10", "program": "dft", "energy_above_hull_meV_per_atom": 33, "magnetic_order": "none"}, "notes_on_the_results": {"notes": ["Holes, whose edge lies at Γ: 0.40 mₑ in the ab plane and over 21000 along c, with a harmonic mean of 0.60. Their density-of-states mass, with all bands and valleys, is 1.59 mₑ. Two bands meet at the edge, to within 5 meV."]}, "run_times": {"this_property": ["r²SCAN+rVV10 single point with band energies, 2 runs (8 atoms, 36 k-points): 8 s (bands at 1 k-point) and 18 s (bands at 27 k-points) on 4 vCPUs (Intel Xeon).", "r²SCAN+rVV10 single point with band energies, 5 runs (8 atoms, 36 k-points): from 10 s (bands at 250 k-points) to 35 s (bands at 253 k-points) on 16 vCPUs, summing to 1.8 min.", "BoltzTraP2, band interpolation and Boltzmann transport (8 atoms, 6 bands, 630 irreducible k-points): 14 s on 4 vCPUs (AMD EPYC).", "Together these used 31 vCPU-minutes."]}}